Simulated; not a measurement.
{"fragment": "Al(hfac)I2", "formula": "AlC5HO2F6I2", "abbreviations": {"hfac": "hexafluoroacetylacetonate, C5HO2F6"}, "face": "θ-CuAl₂(101)", "about": "Part of a network of reactions for the thermal atomic layer deposition of CuAl2 on itself. The slab was cut from the crystal at rev-vdW-DF2's lattice (a = 6.044, c = 4.870 Å), and is 6.3 Å thick, with its lowest 42% of atoms held and Al and Cu outermost. In rev-vdW-DF2 its surface energy is 20% above that of the lowest face that was tried, (001), at chemical potentials midway between those of the film's equilibria with its two neighbouring solids. In rev-vdW-DF2's tests of this slab with Cl, CO and an adatom, a finer k-mesh than the energies' moved an energy of adsorption by up to 0.03 eV (2.5%), a wider cell (where the site was the same) by 0.01 eV (1.1%), and more held layers by 0.11 eV (10.4%), where the percentages are of those energies' mean size. By rev-vdW-DF2's static energies this ending would take up more Al even at the film's Al-poor limit, so a lone fragment here binds to a face that would probably be partly covered. The film is taken to be this form of the crystal, though it may grow in another, or be amorphous.", "method": "Plane-wave PAW DFT. rev-vdW-DF2 made the structures and vibrations, from starts that learned potentials proposed, and r²SCAN+rVV10, optB88-vdW and RPBE are single points on those structures. optB88-vdW is close kin to rev-vdW-DF2, so their agreement shows little, and RPBE has no dispersion, so it binds large fragments too weakly. A star marks what is adsorbed. Each fragment is alone in its cell on a clean face, where a film that grows is crowded and rough. Energies are electronic, with no zero-point energy unless they say so. The slab is Al64Cu32, with its lowest 40 atoms held, in a cell of 1.88 nm² by 25 Å, with a dipole correction. Its k-mesh is 2×2 shifted for structures and 2×2 shifted for energies, which are extrapolated from a Gaussian smearing of 0.2 eV. Each energy had a search for lower electronic states. rev-vdW-DF2's also tested for a magnet, and the other methods have spin only where it found one. Free molecules and solids were relaxed in rev-vdW-DF2 too, in cells and meshes of their own, and each method has one cutoff for them and the slab. Atoms count as bonded within 1.22 times the sum of their covalent radii plus 0.1 Å, and hollows of different stacking aren't told apart. Wavenumbers are with the slab held still, so by the reduced mass the stretch of a bond to one of its atoms is too low, by up to about half where that atom is much the lighter.", "search": "The learned potential PET-MAD relaxed 112 starts, which were made by docking it at random sites. It then tried 96 changes to the lowest. Another learned potential relaxed 144 more starts. DFT relaxed 4 of the proposed structures.", "known_errors": ["Against 9 binding energies of H, O and small molecules on Ru, Rh and Ir, derived from measurements, the mean absolute error was 0.33 eV (29% of the mean size) in rev-vdW-DF2, 0.49 (43%) in r²SCAN+rVV10, 0.33 (29%) in optB88-vdW and 0.29 (25%) in RPBE. In rev-vdW-DF2, all of them were too strong. RPBE's error is mostly that of NH₃ and two alkanes, which it binds too weakly or not at all. In rev-vdW-DF2, 7 differences between them of over 0.2 eV (0.61 on average) were 25% off, and 100% had the right sign. So rev-vdW-DF2 missed our pass mark (0.2 eV and 25%, with differences under 50% off and 85% right in sign). Trends between faces are barely tested. No measured case had a halogen, a precursor or a large ligand, or was on Mo or a compound.", "In all 26 whole reactions that were checked against tabulated enthalpies (of metal halides, carbonyls and RuO₄), all four methods put the way from the gaseous precursor to the film too far uphill, by a mean 1.6 to 1.9 eV a molecule (47% to 57% of the mean size). Their spread doesn't show this error, and how it's shared among the steps is unknown.", "A random 75 early fragments were searched again, about three times as hard and from another seed. In rev-vdW-DF2 that found a state over 0.1 eV lower (3% of a mean formation energy) in 6 of them, by at most 0.8 eV. The larger ones among them had had about 50 to 65 starts on PET-MAD, where later ones have 112."], "first_starts_that_became_something_else_on_PET-MAD": {"Al(hfac)I* + I*": 38, "Al(CF2C(O)CHC(CF3)O)I* + F* + I*": 9, "Al(CF3C(O)CHC(CF)O)I* + 2 F* + I*": 3, "Al(hfac)* + 2 I*": 2, "others": 13}, "adsorption_energy_eV": {"reaction": "Al(hfac)I2(g) → Al(hfac)I2*", "rev-vdW-DF2": -1.88, "r²SCAN+rVV10": -2.07, "optB88-vdW": -2.06, "RPBE": 0.12, "range": "2.19 eV, 143% of their mean size (0.19 eV without RPBE)", "signs": "differ, but only by RPBE's"}, "formation_energy_eV": {"reaction": "Al(solid) + 2 HI(g) + 2 H2O(g) + 5 CH4(g) + 6 HF(g) → Al(hfac)I2* + 15.5 H2(g)", "rev-vdW-DF2": 4.22, "r²SCAN+rVV10": 4.61, "optB88-vdW": 3.51, "RPBE": 8.1, "range": "4.59 eV, 90% of their mean size (1.10 eV without RPBE)", "signs": "agree"}, "desorption": {"about": "Whole, by detailed balance with an ideal gas, assuming that every collision sticks with no barrier, on 15 sites a nm². It may react sooner. The adsorbate's atoms vibrate harmonically on a rigid slab, with imaginary modes and those under 50 cm⁻¹ raised to that, which understates the entropy of what is loosely bound.", "°C": [200, 300, 400], "rev-vdW-DF2_zero_point_change_on_adsorbing_eV": -0.05, "free_energy_of_adsorption_at_10_Pa_eV": {"rev-vdW-DF2": [-0.42, -0.11, 0.19], "r²SCAN+rVV10": [-0.61, -0.3, 0.0], "optB88-vdW": [-0.6, -0.3, 0.0]}, "log10_rate_constant_per_s": {"rev-vdW-DF2": [-0.9, 2.5, 4.9], "r²SCAN+rVV10": [-2.9, 0.9, 3.5], "optB88-vdW": [-2.8, 0.9, 3.5], "range": [2.0, 1.6, 1.4]}, "unbound_at_this_structure_or_too_weakly_bound_for_a_rate_in": ["RPBE"]}, "in_rev-vdW-DF2": {"bonded": "Al to 1 Al and 1 Cu; I to 1 Al; O to 1 Al; C to 1 Cu", "bonds_to_the_slab_Å": {"Al1–Cu(s)": [2.57], "Al1–Al(s)": [2.75], "I3–Al(s)": [2.68], "O4–Al(s)": [1.79], "C5–Cu(s)": [2.09]}, "own_bonds_Å": {"Al1–I2": 2.56, "Al1–I3": 2.97, "Al1–O4": 1.89, "O4–C5": 1.48, "C5–C6": 1.48, "C6–C8": 1.36, "Al1–O9": 1.76, "C8–O9": 1.34, "C8–C10": 1.52, "C10–F11": 1.35, "C10–F12": 1.36, "C10–F13": 1.36, "C5–C14": 1.52, "C14–F15": 1.36, "C14–F16": 1.37, "C14–F17": 1.36}, "bader_charge_e": -1.4, "bader_charges_e": {"Al1": 2.19, "I2": -0.68, "I3": -0.6, "O4": -1.44, "C5": 0.24, "C6": -0.04, "C8": 0.61, "O9": -1.33, "C10": 1.72, "F11": -0.62, "F12": -0.64, "F13": -0.64, "C14": 1.7, "F15": -0.65, "F16": -0.66, "F17": -0.62}, "work_function_eV": {"clean": 4.58, "with_it": 5.26}, "d_band_centre_of_the_bonded_atoms_when_clean_eV": -3.3, "largest_move_of_a_slab_atom_Å": 0.71, "wavenumbers_cm-1": "17 24 29 35 38 45 50 65 69 71 84 97 104 115 146 162 221 225 256 279 293 323 350 373 389 482 489 496 535 545 592 610 655 675 699 741 775 788 867 916 1017 1045 1066 1079 1100 1126 1167 1238 1339 1591 3105", "poses_and_their_eV_above_it_on_the_structures_mesh": [["Al to 1 Al and 1 Cu; I to 1 Al; O to 1 Al; C to 1 Cu", 0.0], ["I to 1 Al and 1 Cu; O to 1 Al; C to 1 Cu", 0.01], ["I to 1 Cu; C to 1 Cu; O to 1 Al", 0.04]], "structure_Å": "Al1 0.00 0.00 2.08; I2 2.17 0.92 3.09; I3 -1.37 2.63 2.32; O4 0.65 -1.67 1.49; C5 0.11 -3.03 1.70; C6 -1.23 -2.99 2.32; H7 -1.76 -3.94 2.39; C8 -1.83 -1.91 2.89; O9 -1.36 -0.66 2.98; C10 -3.18 -2.03 3.55; F11 -3.09 -1.81 4.89; F12 -4.06 -1.11 3.06; F13 -3.75 -3.25 3.38; C14 1.10 -3.69 2.66; F15 0.72 -4.96 2.96; F16 2.37 -3.76 2.15; F17 1.21 -3.02 3.83; Cu(s) -0.41 0.90 -0.29; Al(s) 0.65 -1.29 -0.26; Al(s) -0.45 3.55 -0.02; Cu(s) 0.09 -3.98 -0.16"}, "doubts": ["Some of these results are doubtful; see the notes after them."], "notes_on_the_results": {"doubts": ["In DFT 1 of its 4 starts didn't stay whole, and the lowest of those became Al(hfac)I* + I*, so this minimum may be a high and short-lived one, whose energy is no guide to how strongly the face binds it."]}, "run_times": ["a search for a fragment's poses with the learned potential PET-MAD (113 atoms): 1,488 s on 16 vCPUs (AMD EPYC).", "relaxations with a learned potential, and not DFT (113 atoms): 30 s on one shared H100.", "rev-vdW-DF2 relaxation of a slab, 5 runs (96 to 113 atoms): 142 to 1,126 s each on 16 vCPUs (AMD EPYC, Intel Xeon).", "rev-vdW-DF2 single point on a slab, with a search for lower electronic states, 4 runs (96 to 113 atoms): 40 to 338 s each on 16 vCPUs (AMD EPYC, Intel Xeon).", "r²SCAN+rVV10 single point on a slab, with a search for lower electronic states, 2 runs (96 to 113 atoms): 136 to 178 s each on 16 vCPUs (AMD EPYC, Intel Xeon).", "optB88-vdW single point on a slab, with a search for lower electronic states, 2 runs (96 to 113 atoms): 31 to 61 s each on 16 vCPUs (AMD EPYC).", "RPBE single point on a slab, with a search for lower electronic states, 2 runs (96 to 113 atoms): 27 to 41 s each on 16 vCPUs (AMD EPYC).", "rev-vdW-DF2 force constants of an adsorbate by finite differences in the DFT code, 3 runs (113 atoms): 1,192 to 1,823 s each on 16 vCPUs (AMD EPYC, Intel Xeon)."]}